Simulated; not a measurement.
{"property": "the formation energy and dipole of a step, from a vicinal face", "crystal": "hcp Co", "terrace": "(0001)", "step": "the open step along [1-100]", "vicinal_face": "(11-26)", "PBEsol_sizes_ang": {"terraces' width": 3.68, "step's period": 4.25, "step's height": 1.98}, "series": ["The open step along [1-100] on Co(0001), by the terraces' width", "The open step along [1-100] between (0001) terraces, on the (11-26) faces of hcp crystals, by the crystal"], "method": "Plane-wave PAW DFT in VASP 6.6.1, in r²SCAN+rVV10, PBEsol, RPBE and LDA, with the dataset Co (made for PBE), a cutoff of 400 eV and 0.3 eV of first-order Methfessel–Paxton smearing, from which the energies are extrapolated to none. In rVV10, b is 11.95. PBEsol relaxed the atoms, keeping their symmetry, until no force passed 0.008 eV/Å, with rough real-space projectors and 24 k-points in the whole zone. Each method's energy is a single point on that structure, stretched to the method's own bulk lattice, on 112 k-points in PBEsol and as dense a mesh in the others. Each slab's energy includes a small correction for the truncation of its Ewald sum. The runs began ferromagnetic, with collinear spins. There is no spin–orbit, zero-point or thermal term. No reconstruction was tried, though some real faces and edges have one.", "definitions": "A vicinal face is a regular staircase of terraces and steps, each one layer high. The step's energy is the face's energy less that of its terraces, for each period or length of step, so it includes the steps' interaction at this spacing. The terraces' part is read from a straight line through the energies of relaxed flat slabs of 4 to 13 layers, whose single points have 2025 k-points, at as many Co atoms for the area projected on the terrace. That fit, and the mean that gives the terrace's work function, weight the thicker slabs more. The crystal's two sorts of layer take turns, so the values are means over the two steps of a cell. The dipole is the fall in the work function from the flat terrace's, times the face's area for each period of step and the vacuum's permittivity, and is positive with its positive end outward. Each slab was cut from the bulk crystal with a centre of inversion, so that its two faces are alike, and no atom is held. Lengths are in Å, and atoms are listed from the outermost in. Neighbours are those within 2.92 Å as cut. An atom's move and the mean change in its distances to them are from the slab as cut. Its d centre is the mean energy of its filled d states, relative to the Fermi level. Its moment is that within its PAW sphere.", "known_errors": "This method missed our check against 13 measured step energies, some of which are free energies at high temperature. r²SCAN+rVV10's median error was 17% (PBEsol 11%, LDA 14%, RPBE 41%), within our mark of 20%, but only 61% of clearly different pairs came in the right order, where we asked for 80%. Its eight values on Cu, Ag, Pt and Pb were all within 20%, and two on TiN(100) within 31%. On Nb(110) it was five times the measured value, whose surface probably held oxygen. Its dipoles were 28% under the measured one on Cu(111), and 76% under on Pt(111). In PBEsol tests, steps' energies on Cu(111), Cu(100), Ru(0001), Mo(110) and Ir(111) stayed within ±1.5% in slabs 16 to 24 Å thick. Al's were up to 17% higher at 18 Å than at 24 Å with a denser k-mesh and wider smearing, and their dipoles were up to 3.5 times as large, or of the other sign. From 24 to 36 Å, four of Al's then stayed within ±3%, though their dipoles still moved by 10 to 28%. One on Ir(110) varied by ±9% from 18 to 30 Å, one on Pb(100) by ±10% from 18 to 24 Å, and one on Pb(111) by ±13% from 18 to 36 Å. On wide terraces of Cu and Ag, a k-mesh 1.7 times as dense each way moved them by 1 to 3%. Relaxing in each method moved those on Cu, Ru, Mo and TiN(100) by at most 0.5%. None of 13 steps found a lower structure when shaken in a cell twice as long. For cobalt, r²SCAN+rVV10 may be unreliable. Unlike PBEsol, RPBE and the LDA, it puts the fcc crystal below the hcp one in our runs, and its energies of steps on fcc Co(100) are 53 to 71% above PBEsol's.", "step_energy_meV_per_period": {"r²SCAN+rVV10": 822, "PBEsol": 915, "RPBE": 740, "LDA": 972}, "step_energy_meV_per_ang": {"r²SCAN+rVV10": 192.5, "PBEsol": 215.2, "RPBE": 170.0, "LDA": 231.0}, "agreement": "The methods agree on its sign, and their range is 27% of their mean.", "changes_in_PBEsol's_energy_per_period_in_numerical_checks": {"a slab about 13 Å thick in place of 18": "-9 meV (1%)", "a k-mesh about 1.25 times as coarse each way": "+1 meV (0%)", "the two flat slabs of the nearest thicknesses in place of the line through all": "-1 meV (0%)"}, "vicinal_face's_surface_energy_J_per_m2": {"r²SCAN+rVV10": 2.957, "PBEsol": 3.047, "RPBE": 2.278, "LDA": 3.329}, "vicinal_face's_work_function_eV": {"PBEsol": 4.41, "RPBE": 4.12, "LDA": 4.71}, "step_dipole_debye_per_period": {"PBEsol": 0.33, "RPBE": 0.306, "LDA": 0.315}, "left_out": "That work function and the dipole aren't given in r²SCAN+rVV10, where the runs met their tolerance on the energy before the densities had settled enough for those.", "change_in_PBEsol's_dipole_on_the_thinner_slab": "-0.009 debye (3%)", "in_PBEsol": {"missing_neighbours_per_period_beyond_the_terraces'": 4.0, "estimate_from_the_terrace's_energy_and_square_roots_of_neighbour_counts_meV_per_period": 1252, "fall_in_the_step's_energy_by_relaxation_meV_per_period": 89, "slab": {"face": "(11-26)", "atoms": {"Co": 54}, "thickness_in_the_terrace's_layers": 9.0, "cell_ang": [[4.25, 0.0, 0.0], [0.0, 8.36, 0.0], [0.0, 0.0, 27.1]], "upper_face's_atoms_that_lack_neighbours": ["Co at 1.80 7.73 20.96; 6 neighbours; moved by +0.03 -0.05 -0.15; bonds -3.0%; d centre -2.06 eV; 1.89 μB", "Co at 2.45 3.55 20.96; 6 neighbours; moved by -0.03 -0.05 -0.15; bonds -3.0%; d centre -2.06 eV; 1.89 μB", "Co at 3.92 6.69 20.46; 8 neighbours; moved by +0.03 -0.01 -0.07; bonds -1.7%; d centre -2.03 eV; 1.74 μB", "Co at 0.33 2.51 20.46; 8 neighbours; moved by -0.03 -0.01 -0.07; bonds -1.7%; d centre -2.03 eV; 1.74 μB", "Co at 1.78 5.60 19.94; 10 neighbours; moved by +0.01 -0.02 +0.00; bonds -0.8%; d centre -2.12 eV; 1.63 μB", "Co at 2.47 1.42 19.94; 10 neighbours; moved by -0.01 -0.02 +0.00; bonds -0.8%; d centre -2.12 eV; 1.63 μB", "Co at 3.93 4.53 19.43; 11 neighbours; moved by +0.04 -0.01 +0.06; bonds -0.2%; d centre -2.22 eV; 1.62 μB", "Co at 0.32 0.35 19.43; 11 neighbours; moved by -0.04 -0.01 +0.06; bonds -0.2%; d centre -2.22 eV; 1.62 μB"]}}, "terrace's_surface_energy_J_per_m2": {"r²SCAN+rVV10": 2.528, "PBEsol": 2.523, "RPBE": 1.865, "LDA": 2.764}, "terrace's_work_function_eV": {"r²SCAN+rVV10": 5.08, "PBEsol": 5.11, "RPBE": 4.74, "LDA": 5.39}, "bulk_lattices_ang": {"r²SCAN+rVV10": {"a": 2.465, "c": 4.004}, "PBEsol": {"a": 2.454, "c": 3.961}, "RPBE": {"a": 2.514, "c": 4.067}, "LDA": {"a": 2.43, "c": 3.918}}, "bulk_moments_muB": {"r²SCAN+rVV10": 1.8, "PBEsol": 1.59, "RPBE": 1.66, "LDA": 1.51}, "run_times": ["r²SCAN+rVV10 fit of a bulk lattice, in VASP (2 atoms): 2,502 s on 16 vCPUs (AMD EPYC).", "PBEsol fit of a bulk lattice, in VASP (2 atoms): 775 s on 16 vCPUs (AMD EPYC).", "RPBE fit of a bulk lattice, in VASP (2 atoms): 839 s on 16 vCPUs (AMD EPYC).", "LDA fit of a bulk lattice, in VASP (2 atoms): 757 s on 16 vCPUs (AMD EPYC).", "PBEsol relaxation of a slab, in VASP, 2 runs (40 to 54 atoms): 874 to 2,323 s each on 32 vCPUs (AMD EPYC).", "r²SCAN+rVV10 single point of a slab, in VASP (54 atoms): 12,709 s on 32 vCPUs (AMD EPYC).", "PBEsol relaxation of a slab, in VASP, 10 runs (4 to 13 atoms): 92 to 973 s each on 16 vCPUs (AMD EPYC).", "r²SCAN+rVV10 single point of a slab, in VASP, 11 runs (4 to 13 atoms): 353 to 4,130 s each on 16 vCPUs (AMD EPYC, Intel Xeon).", "PBEsol single point of a slab, in VASP, 3 runs (40 to 54 atoms): 2,410 to 4,042 s each on 32 vCPUs (AMD EPYC, Intel Xeon).", "PBEsol single point of a slab, in VASP, 11 runs (4 to 13 atoms): 109 to 1,658 s each on 16 vCPUs (AMD EPYC).", "RPBE single point of a slab, in VASP (54 atoms): 6,261 s on 32 vCPUs (AMD EPYC).", "RPBE single point of a slab, in VASP, 11 runs (4 to 13 atoms): 114 to 1,764 s each on 16 vCPUs (AMD EPYC).", "LDA single point of a slab, in VASP (54 atoms): 6,273 s on 32 vCPUs (AMD EPYC).", "LDA single point of a slab, in VASP, 11 runs (4 to 13 atoms): 99 to 1,469 s each on 16 vCPUs (AMD EPYC)."]}